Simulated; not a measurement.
{"what": "The passage of one Ru atom through monolayer h-BN with a four-atom hole (one N and its three neighbours) whose 6 rim atoms each carry one H.", "series": ["Metals through monolayer h-BN with a four-atom hole (one N and its three neighbours) whose 6 rim atoms each carry one H (the metal changes)", "Ru through openings in monolayer h-BN (the opening changes)"], "method": "Plane-wave PAW DFT in our DFT code, with a smooth cutoff about 510 eV, Gaussian smearing of 0.01 eV, a dipole correction and a search for lower electronic states at each minimum and top. Structures, and every value that names no other method, are from r²SCAN+rVV10 on Γ alone, at its own lattice constant. The values of HSE06+rVV10, rev-vdW-DF2, RPBE are single points at those structures, and not their own minima or saddles. HSE06's rVV10 has our DFT code's own fitted damping. RPBE has no dispersion. The periodic cell is neutral, with one guest, and the sheet free-standing, with no substrate, metal film or field. Energies are static, with no zero-point or thermal terms, and with collinear spin and no spin–orbit coupling.", "search": "The learned potential PET-MAD-S 1.6 proposed the structures: it dropped the atom on up to ten spots of each face (or of one, where they're alike) and put it at 16 random places in the sheet, all within 3.1 Å of the defect's middle, and relaxed 5 ways through, of which 2 had their minima relaxed in DFT. The minima and tops given here were then relaxed in r²SCAN+rVV10, with every atom free and the cell fixed, the tops by a climbing elastic band. The atom was also dropped into the widest channel in r²SCAN+rVV10 itself. The path is the lowest over all those hops, which may be joined through copies by symmetry. Hops that looked far lower than the highest weren't climbed. No path was tried on which the atom stays behind in place of one of the sheet's, so a lower route may exist.", "lab_check": "The barriers are unchecked, as we found no measured one for a metal's passage through a known opening. Against related measurements, mostly on supported sheets or bulk crystals, r²SCAN+rVV10 missed two of our marks. Taking a top under the free atom's energy plus 0.3 eV as passable, it gave 4 of 5 reported outcomes (3 of them inferred with DFT's help), but not the only one that was blocked, Au at bilayer silica. For K on graphene it gave a binding 46% (0.46 eV) stronger, and a height just over 7% lower, than those on graphite, against marks of 25% and 7%. It met our marks on 6 bond lengths in graphene's holes (1.2% off on average; 4 are EXAFS fits of N-doped carbon powders) and on adatoms' sites and magnetism (5 of 6 right, but not Co's site).", "known_errors": "The search can miss a lower path or minimum. A second one, with other random starts and twice the effort, moved 5 of 58 random cases' barriers by over 0.1 eV: one down by 0.4 eV (53%), and four up by 8 to 14%. Another learned potential led DFT to a barrier over 0.1 eV lower in 2 of 27 (by 4 to 5%), and to such a deeper minimum in 1 of 28 (by 7% of its binding). Cells about twice as large moved 10 barriers by 0.05 eV on average (1.5% of their mean, but 45% of the smallest), and their binding energies by up to 7%, though the cases that depend most on the k-mesh weren't among them. In 4 cases VASP, on the same structures, differed by up to 0.02 eV in the barrier (at most 8%) and up to 0.13 eV in the binding energy (29% of that one).", "definitions": "A minimum counts if the guest has pulled none of the sheet's atoms from its place and lies within 3.9 Å of the defect's axis, or else only where no other was found. A landing is the lowest such one that an atom dropped from that side relaxed into, which can lie within the sheet, or at which the proposed paths stopped at over 0.5 Å from the middle on that side, if the way from there has the same top. A barrier is the path's top over that landing, so it leaves out the energy to get away again afterwards. The binding energy is the free atom's and the empty sheet's, less that of the deepest minimum that counts, which needn't lie on the path. A height is over the sheet's middle plane, as that lies about the atom. The solid metal is hcp Ru.", "empty_sheet": {"cell": "B33N35H6", "unstrained_lattice_constant_A": 2.499, "faces_are_alike": true, "widest_straight_channel_radius_to_the_nuclei_A": 1.78, "buckling_A": 1.79, "cell_moment_muB": {"r²SCAN+rVV10": 0.0, "HSE06+rVV10": 0.0, "rev-vdW-DF2": 0.0, "RPBE": 0.0}, "highest_filled_and_lowest_empty_level_from_the_upper_vacuum_eV": {"r²SCAN+rVV10": [-5.99, -0.99], "HSE06+rVV10": [-6.55, -1.15]}, "about": "This is the lowest form that was found from starts near the plain cut. One whose atoms have hopped to other sites could be lower.", "largest_move_as_the_opening_relaxed_A": 1.51}, "free_atom_moment_muB": {"r²SCAN+rVV10": 4.0, "HSE06+rVV10": 4.0, "rev-vdW-DF2": 4.0, "RPBE": 4.0}, "outcome": "In r²SCAN+rVV10 the cell's moment is 2 μB at the upper landing and 0 at the top, so the barrier assumes that the spin changes freely on the way.", "energies": {"barrier_from_above_eV": {"r²SCAN+rVV10": 0.85, "HSE06+rVV10": 0.97, "rev-vdW-DF2": 0.5, "RPBE": 0.75}, "binding_energy_eV": {"r²SCAN+rVV10": 0.88, "HSE06+rVV10": 0.79, "rev-vdW-DF2": 1.16, "RPBE": 0.4}, "top_over_the_free_atom_eV": {"r²SCAN+rVV10": -0.03, "HSE06+rVV10": 0.18, "rev-vdW-DF2": -0.66, "RPBE": 0.35}, "deepest_minimum_over_the_solid_metal_eV": {"r²SCAN+rVV10": 5.79}, "top_over_the_solid_metal_eV": {"r²SCAN+rVV10": 6.64}, "deepest_minimum_over_an_adatom_on_the_perfect_sheet_eV": {"r²SCAN+rVV10": 0.01, "HSE06+rVV10": 0.01, "rev-vdW-DF2": -0.01, "RPBE": -0.06}, "top_over_an_adatom_on_the_perfect_sheet_eV": {"r²SCAN+rVV10": 0.85, "HSE06+rVV10": 0.99, "rev-vdW-DF2": 0.49, "RPBE": 0.69}}, "agreement": {"barrier_from_above": "The 4 functionals span 0.47 eV (55% of r²SCAN+rVV10's value), and agree on the sign.", "binding_energy": "The 4 functionals span 0.76 eV (86% of r²SCAN+rVV10's value), and agree on the sign.", "top_over_the_free_atom": "The 4 functionals span 1.01 eV, and differ in sign."}, "rates": {"about": "log₁₀ of the passages a second of an atom at the upper landing, by Arrhenius's law with an assumed, and not calculated, attempt frequency of 10¹³ per second. It leaves out getting away on the far side, and the atom's leaving by easier ways.", "at_100_C": {"r²SCAN+rVV10": 1.5, "HSE06+rVV10": -0.1, "rev-vdW-DF2": 6.2, "RPBE": 2.9, "spread_in_decades": 6.3}, "at_400_C": {"r²SCAN+rVV10": 6.6, "HSE06+rVV10": 5.7, "rev-vdW-DF2": 9.3, "RPBE": 7.4, "spread_in_decades": 3.5}}, "landing_from_above": {"height_A": 1.8, "nearest_neighbours_A": {"B": [2.23, 2.28, 2.33], "N": [2.34, 2.36]}, "guest_hirshfeld_moment_muB": 1.85, "guest_bader_charge_e": 0.21, "largest_move_of_a_sheet_atom_A": 0.07, "cell_moment_muB": {"r²SCAN+rVV10": 2.0, "HSE06+rVV10": 2.0, "rev-vdW-DF2": 2.0, "RPBE": 2.0}, "highest_filled_and_lowest_empty_level_from_the_upper_vacuum_eV": {"r²SCAN+rVV10": [-4.07, -2.74], "HSE06+rVV10": [-4.72, -2.47]}}, "top_of_the_path": {"height_A": -0.49, "nearest_neighbours_A": {"H": [1.97], "B": [2.09], "N": [2.11, 2.12]}, "guest_hirshfeld_moment_muB": 0.04, "guest_bader_charge_e": 0.05, "largest_move_of_a_sheet_atom_A": 1.03, "cell_moment_muB": {"r²SCAN+rVV10": 0.0, "HSE06+rVV10": 0.0, "rev-vdW-DF2": 0.0, "RPBE": 0.0}, "highest_filled_and_lowest_empty_level_from_the_upper_vacuum_eV": {"r²SCAN+rVV10": [-3.45, -2.2], "HSE06+rVV10": [-4.06, -1.64]}, "energy_of_bending_the_sheet_alone_eV": 1.0}, "lower_minimum_with_an_atom_of_the_sheet_out_of_its_place": {"under_the_deepest_that_counts_eV": 0.77, "height_A": 0.68, "from_the_axis_A": 1.2, "nearest_neighbours_A": {"H": [1.57], "N": [1.97, 2.02], "B": [2.35]}, "sheet_bonds_opened": ["H–N from 1.01 to 2.97 Å"]}, "path": {"about": "From above to below, in r²SCAN+rVV10. Energies count from the landing from above, and the images' include the smearing's entropy.", "steps": [{"minimum_eV": 0.0, "height_A": 1.8, "nearest_neighbours_A": {"B": [2.23, 2.28, 2.33], "N": [2.34, 2.36]}}, {"hop": "climbed", "top_eV": 0.45, "images_height_A": [1.8, 1.9, 1.94, 2.08, 1.88, 2.08, 1.69, 1.54, 1.66], "images_eV": [0.0, 0.15, 0.35, 0.45, 0.11, 0.38, 0.16, 0.12, 0.12], "images_cell_moment_muB": [2.0, 2.0, 2.0, 2.0, 2.0, 2.0, 2.0, 2.0, 2.0], "its_dips_relaxed": [{"minimum_eV": 0.04, "height_A": 1.81, "nearest_neighbours_A": {"B": [2.26, 2.31, 2.38], "N": [2.31, 2.34]}}]}, {"minimum_eV": 0.12, "height_A": 1.66, "nearest_neighbours_A": {"N": [2.15], "B": [2.26, 2.34]}}, {"hop": "climbed", "top_eV": 0.57, "images_height_A": [1.66, 1.71, 1.71, 1.59, 1.23, 0.76], "images_eV": [0.12, 0.14, 0.22, 0.24, 0.57, 0.43], "images_cell_moment_muB": [2.0, 2.0, 2.0, 2.0, 2.0, 2.0]}, {"minimum_eV": 0.43, "height_A": 0.76, "nearest_neighbours_A": {"H": [1.94], "N": [2.22, 2.27], "B": [2.23]}}, {"hop": "climbed", "top_eV": 0.85, "images_height_A": [0.76, 0.65, 0.0, -0.83, -0.76], "images_eV": [0.43, 0.56, 0.85, 0.45, 0.43], "images_cell_moment_muB": [2.0, 2.0, 2.0, 2.0, 2.0]}, {"minimum_eV": 0.43, "height_A": -0.76, "nearest_neighbours_A": {"H": [1.94], "N": [2.22, 2.27], "B": [2.23]}}, {"hop": "climbed", "top_eV": 0.85, "images_height_A": [-0.76, -0.62, -0.49, -0.7, -1.38, -1.66], "images_eV": [0.43, 0.5, 0.85, 0.61, 0.21, 0.12], "images_cell_moment_muB": [2.0, 2.0, 0.0, 0.0, 2.0, 2.0]}, {"minimum_eV": 0.12, "height_A": -1.66, "nearest_neighbours_A": {"N": [2.15], "B": [2.26, 2.34]}}, {"hop": "a copy of another by symmetry", "top_eV": 0.45, "images_height_A": [-1.66, -1.54, -1.69, -2.08, -1.88, -2.08, -1.94, -1.9, -1.8], "images_eV": [0.12, 0.12, 0.16, 0.38, 0.11, 0.45, 0.35, 0.15, 0.0], "images_cell_moment_muB": [2.0, 2.0, 2.0, 2.0, 2.0, 2.0, 2.0, 2.0, 2.0], "its_dips_relaxed": [{"minimum_eV": 0.04, "height_A": -1.81, "nearest_neighbours_A": {"B": [2.26, 2.31, 2.38], "N": [2.31, 2.34]}}]}, {"minimum_eV": 0.0, "height_A": -1.8, "nearest_neighbours_A": {"B": [2.23, 2.28, 2.33], "N": [2.34, 2.36]}}], "crosses_this_far_from_the_axis_A": 0.6}, "structures": {"about": "Cartesian positions in Å, from r²SCAN+rVV10, of the guest and of 24 of the sheet's atoms about its way.", "cell": [[14.996, 0.0, 0.0], [-7.498, 12.987, 0.0], [0.0, 0.0, 14.0]], "empty": ["B -2.49 2.89 -0.25", "N -1.26 2.27 -0.64", "B 1.25 -3.62 0.19", "N 1.32 -2.20 0.01", "N 2.57 -0.04 -0.01", "B 0.00 2.96 -0.64", "N 1.26 2.33 -0.90", "B 2.54 -1.47 0.00", "B 3.76 0.72 -0.18", "B 2.51 2.92 -0.52", "N -3.78 -2.18 0.30", "B -3.75 0.71 0.24", "N -2.59 -0.04 0.63", "N -3.72 2.15 -0.01", "B -1.27 -3.64 0.52", "N 0.00 -4.33 0.35", "B -2.57 -1.48 0.64", "N -1.39 -2.25 0.89", "H -0.58 -1.79 1.28", "H -1.76 0.47 0.88", "H -1.28 1.29 -0.89", "H 1.27 1.40 -1.28", "H 1.71 0.46 0.17", "H 0.46 -1.71 -0.17"], "landing_from_above": ["Ru 2.53 -2.77 1.87", "B -2.49 2.89 -0.24", "N -1.26 2.27 -0.64", "B 1.24 -3.62 0.26", "N 1.30 -2.19 -0.04", "N 2.56 -0.01 -0.05", "B 0.00 2.96 -0.65", "N 1.26 2.33 -0.93", "B 2.53 -1.44 0.01", "B 3.76 0.73 -0.23", "B 2.52 2.93 -0.55", "N -3.78 -2.19 0.33", "B -3.75 0.71 0.25", "N -2.59 -0.05 0.66", "N -3.71 2.14 0.01", "B -1.28 -3.65 0.56", "N -0.02 -4.34 0.39", "B -2.57 -1.48 0.67", "N -1.39 -2.26 0.94", "H -0.59 -1.81 1.35", "H -1.76 0.46 0.90", "H -1.28 1.29 -0.89", "H 1.27 1.40 -1.31", "H 1.73 0.50 0.17", "H 0.43 -1.69 -0.14"], "top_of_the_path": ["Ru -0.86 -0.61 -0.03", "B -2.48 2.88 -0.27", "N -1.26 2.24 -0.68", "B 1.27 -3.60 0.36", "N 1.38 -2.17 0.45", "N 2.62 -0.02 0.27", "B 0.01 2.93 -0.66", "N 1.27 2.28 -0.84", "B 2.59 -1.45 0.23", "B 3.78 0.73 -0.08", "B 2.52 2.91 -0.50", "N -3.79 -2.18 0.24", "B -3.77 0.73 0.26", "N -2.66 -0.01 0.90", "N -3.71 2.15 -0.01", "B -1.28 -3.65 0.59", "N 0.00 -4.32 0.46", "B -2.61 -1.49 0.71", "N -1.43 -2.29 1.15", "H -0.95 -2.09 2.02", "H -2.21 0.45 1.69", "H -1.34 1.30 -1.07", "H 1.28 1.30 -1.09", "H 1.78 0.46 0.55", "H 0.61 -1.60 0.84"]}, "run_times": ["relaxation with r²SCAN+rVV10 in our DFT code (2 atoms): 4 s on 8 vCPUs (AMD EPYC).", "starting structures, relaxed by the learned potential PET-MAD-S 1.6 (74 atoms): 88 s on 4 vCPUs (AMD EPYC).", "r²SCAN+rVV10 relaxations in our DFT code, with searches for lower electronic states, 23 runs (74 to 75 atoms): 35 to 365 s each on 16 vCPUs (AMD EPYC).", "a search for resting places and paths, by the learned potential PET-MAD-S 1.6 (75 atoms): 1,067 s on 8 vCPUs (Intel Xeon).", "r²SCAN+rVV10 climbing elastic band in our DFT code, with a search for lower electronic states at its top, 6 runs (75 atoms): 580 to 1,673 s each on 16 vCPUs (AMD EPYC).", "single points in our DFT code, with searches for lower electronic states, by r²SCAN+rVV10, rev-vdW-DF2, RPBE, 4 runs (1 to 75 atoms): 43 to 243 s each on 16 vCPUs (AMD EPYC).", "HSE06+rVV10 single point in our DFT code, started from r²SCAN+rVV10's, with searches for lower electronic states, 4 runs (1 to 75 atoms): 16 to 45 s each on one H200.", "single points in our DFT code, with searches for lower electronic states, by r²SCAN+rVV10 (74 atoms): 27 s on 16 vCPUs (AMD EPYC).", "r²SCAN+rVV10 relaxation of the solid metal in our DFT code (2 atoms): 12 s on 8 vCPUs (AMD EPYC)."]}